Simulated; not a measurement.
{"formula": "CaScAlSiO6", "space_group": "C2", "property": "relaxed structure and formation energy", "method": {"name": "r²SCAN", "program": "dft", "known_error": "On oxides and halides in our tests, it missed measured formation enthalpies by 0.07 eV per atom and volumes by 1% on average. Its competing phases and elements may have used one too. Put on one zero, their energies agreed within 0.13 meV per atom in nine of ten, but about one magnetic run in fifty ended in another state."}, "notes": ["A learned potential took the relaxation's first steps, and DFT finished it. No distortion of lower symmetry was looked for, except any that an order of spins or orbitals brings, so the crystal may be unstable against one.", "The hull is built from a list of measured and predicted phases of these elements, in the same method. Most of those were relaxed by a learned potential and then loosely by DFT, which in a few left the potential's cell as it was.", "In our tests the cohesive energies of 22 transition metals missed by 0.4 eV per atom on average, and a compound carries its elements' errors in proportion.", "A label such as Ca1 counts that element's sites, in the structure's order.", "The relaxed crystal is itself among the listed phases, one from the Materials Project.", "The gap in r²SCAN is typically 20 to 30% too narrow, by our tests."], "values": {"formation_energy_eV_per_atom": -3.445, "energy_above_hull_meV_per_atom": 12, "cohesive_energy_eV_per_atom": 6.59, "band_gap_eV": 5.35, "gap_is_direct": false, "least_direct_gap_eV": 5.38, "density_g_per_cm3": 3.35, "volume_Å3_per_atom": 11.7, "magnetic_order": "none", "dimensions_of_bonding": 3, "is_polar": true, "nearest_neighbours_Å": {"Si–O": 1.61, "Al–O": 1.72, "Sc–O": 1.99, "Ca–O": 2.33}, "neighbours": {"Ca1 and Ca2": "8 O at 2.33 to 2.73 Å", "Sc1 and Sc2": "6 O at 1.99 to 2.22 Å [ScO₆ octahedron, uneven bonds, angles 78 to 98°]", "Al": "4 O at 1.72 to 1.80 Å [AlO₄ tetrahedron, angles 101 to 117°]", "Si": "4 O (1 at 1.61, 2 at 1.64 and 1 at 1.65 Å) [SiO₄ tetrahedron, angles 104 to 115°]", "O1": "1 Al at 1.74 Å, 2 Sc at 2.06 and 2.19 Å and 1 Ca at 2.38 Å", "O2": "1 Si at 1.64 Å, 2 Sc at 2.17 and 2.22 Å and 1 Ca at 2.49 Å", "O3": "1 Al at 1.72 Å, 1 Sc at 1.99 Å (Al–O–Sc 139°) and 1 Ca at 2.33 Å", "O4": "1 Si at 1.61 Å, 1 Sc at 2.05 Å (Si–O–Sc 142°) and 1 Ca at 2.41 Å", "O5 and O6": "1 Si at 1.64 to 1.65 Å, 1 Al at 1.78 to 1.80 Å (Si–O–Al 137°) and 2 Ca at 2.54 to 2.73 Å"}, "shortest_distances_of_other_pairs_Å": {"Ca–Si": 3.12, "Ca–Al": 3.13, "Al–Si": 3.19, "Sc–Sc": 3.23, "Sc–Al": 3.32, "Ca–Sc": 3.33, "Sc–Si": 3.35}, "lowest_mixture_of_other_formulas": [{"formula": "Ca3Sc2Si3O12", "space_group": "Ia-3d", "share_of_atoms": 0.667, "formation_energy_eV_per_atom": -3.463, "structure_is_from": "the Materials Project"}, {"formula": "Al2O3", "space_group": "R-3c", "share_of_atoms": 0.222, "formation_energy_eV_per_atom": -3.308, "structure_is_from": "the Materials Project"}, {"formula": "Sc3AlO6", "space_group": "R-3", "share_of_atoms": 0.111, "formation_energy_eV_per_atom": -3.721, "structure_is_from": "Alexandria"}], "energy_above_that_mixture_meV_per_atom": 12}, "structure": {"cell": {"a": 9.913, "b": 8.987, "c": 5.466, "beta": 106.07}, "sites": [["Ca", "2a", 0, 0, 0], ["Ca", "2b", 0, 0.3779, 0.5], ["Sc", "2a", 0, 0.5903, 0], ["Sc", "2b", 0, 0.7828, 0.5], ["Al", "4c", 0.2109, 0.094, 0.5172], ["Si", "4c", 0.2071, 0.2777, 0.0146], ["O", "4c", 0.1062, 0.5935, 0.3822], ["O", "4c", 0.121, 0.7755, 0.8963], ["O", "4c", 0.1291, 0.9283, 0.4081], ["O", "4c", 0.1386, 0.4386, 0.9254], ["O", "4c", 0.146, 0.1709, 0.7626], ["O", "4c", 0.1475, 0.2117, 0.2439]], "relaxed_in": "r²SCAN", "before_relaxation": {"source": "a calculated one from the Alexandria database", "space_group": "C2", "cell": {"a": 10.043, "b": 9.085, "c": 5.536, "beta": 106.55}, "sites": [["Ca", "2a", 0, 0, 0], ["Ca", "2b", 0, 0.3822, 0.5], ["Sc", "2a", 0, 0.5912, 0], ["Sc", "2b", 0, 0.7858, 0.5], ["Al", "4c", 0.2112, 0.0963, 0.5159], ["Si", "4c", 0.2073, 0.2791, 0.0127], ["O", "4c", 0.106, 0.5954, 0.3821], ["O", "4c", 0.1208, 0.7776, 0.8968], ["O", "4c", 0.1281, 0.9307, 0.4102], ["O", "4c", 0.1378, 0.4402, 0.9278], ["O", "4c", 0.1463, 0.1758, 0.7566], ["O", "4c", 0.1484, 0.2099, 0.2385]]}}, "notes_on_the_results": {"notes": ["Through its 8 O, each Ca shares edges with 2 Ca, 3 Sc, 2 Al and 2 Si, and corners with 2 Al and 2 Si. Through its 6 O, Sc1 shares edges with 3 Ca and 2 Sc, and corners with 2 Al and 4 Si. Through its 6 O, Sc2 shares edges with 3 Ca and 2 Sc, and corners with 4 Al and 2 Si. Through its 4 O, Al shares edges with 2 Ca, and corners with 2 Ca, 3 Sc and 2 Si. Through its 4 O, Si shares edges with 2 Ca, and corners with 2 Ca, 3 Sc and 2 Al.", "The formation energy is relative to fcc Ca, hcp Sc (ferromagnetic in r²SCAN, unlike the real metal; the moments lower that metal by about 40 meV per Sc atom), fcc Al, diamond Si and O₂ molecules.", "Another structure of this formula, one from the Materials Project in space group P2_1/c, lies 1 meV per atom below the crystal, which counts as a tie, and has nearly the same volume.", "No moments survive from a start with parallel spins.", "The band gap is indirect, from Γ to the zone-boundary point k = (0, 0, 0.5). The least direct gap lies at the zone-boundary point k = (0, 0, 0.5). Here k is in the reciprocal axes of the conventional cell."]}, "run_times": {"relaxation_and_ground_state": ["The learned potential PET-MAD, first guess at the structure, which DFT may not use (20 atoms): 21 s on 4 vCPUs (AMD EPYC).", "r²SCAN single point (20 atoms, 45 k-points, spin-polarised): 21 s on 4 vCPUs (AMD EPYC).", "r²SCAN single point (20 atoms, 168 k-points): 14 s on 16 vCPUs (AMD EPYC).", "r²SCAN relaxation (20 atoms, 45 k-points, 4 steps): 9 s on 16 vCPUs (AMD EPYC).", "r²SCAN single point with band energies (20 atoms, 45 k-points, bands at 97 k-points): 20 s on 16 vCPUs (AMD EPYC).", "r²SCAN single point with band energies (20 atoms, 45 k-points, bands at 22 k-points): 30 s on 4 vCPUs (AMD EPYC).", "Together these used 16 vCPU-minutes."]}}